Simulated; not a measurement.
{"formula": "Rh3SnB", "space_group": "R-3m", "property": "Bader charges", "method": {"name": "r²SCAN, with Bader's analysis of the density", "program": "our DFT code", "known_error": "In our tests on over 100 crystals, our DFT code's and VASP's mean charges of an element differed by 0.01 e in the median, and by about 0.3 e at most, in perchlorates, where our DFT code's match a calculation with all the electrons."}, "notes": ["A Bader charge is not an oxidation state: in a salt it's usually smaller, and in an alloy it also counts how the atoms share the space.", "Our own script averages the atoms' charges, and gives any maximum of the density on a bond between two like atoms of a non-metal or metalloid to those atoms.", "Electrons between the atoms, as in an electride, count as an atom's unless the density has a maximum there.", "The values leave out spin–orbit coupling."], "caution": "The crystal's structure or ground state is in some doubt; see the notes after the results.", "values": {"mean_charges_e": {"Rh": -0.31, "Sn": 0.75, "B": 0.19}, "mean_basin_volumes_Å3": {"Rh": 15.7, "Sn": 17.1, "B": 6.8}}, "structure": {"cell": {"a": 5.545, "c": 16.039}, "sites": [["Rh", "18h", 0.1634, 0.8366, 0.4212], ["Sn", "6c", 0, 0, 0.1075], ["B", "6c", 0, 0, 0.3304]], "relaxed_in": "r²SCAN", "starting_structure": "a calculated one from the Alexandria database"}, "ground_state": {"method": "r²SCAN", "program": "our DFT code", "energy_above_hull_meV_per_atom": 40, "magnetic_order": "none"}, "notes_on_the_results": {"notes": ["The remaining notes are on the crystal's structure and ground state.", "The crystal lies 40 meV per atom above another structure of this formula, one from OQMD in space group P4/mbm."]}, "run_times": {"this_property": ["Our DFT code, r²SCAN single point with Bader charges (10 atoms, 675 k-points): 29 s on 4 vCPUs (Intel Xeon)."]}}